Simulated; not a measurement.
{"formula": "EuThAs2", "space_group": "R-3m", "property": "magnetic ground state among collinear orders", "method": {"name": "r²SCAN+rVV10", "program": "dft", "known_error": "On compounds whose moments are Eu's in our tests, it told rightly whether a magnet has a net moment or is an antiferromagnet in 40 of 65, gave a net moment to 25 of the 51 antiferromagnets, and gave moments to all 6 that have no magnetic order. Its competing phases and elements may have used any of our builds. Put on one zero, their energies agreed within 0.13 meV per atom in nine of ten, but about one magnetic run in fifty ended in another state."}, "notes": ["The moments are spins alone, and a site's is that within a sphere whose radius is about 0.4 of its atom's shortest bond.", "The values with spin–orbit coupling rest on a further run, with no atom moved and the spins started along c. All the others leave it out.", "r²SCAN can make the volume of a compound of divalent Eu 5% too small."], "caution": "Some of these results are doubtful; see the notes after them.", "structure": {"cell": {"a": 4.284, "c": 20.948}, "sites": [["Eu", "3a", 0, 0, 0], ["Th", "3b", 0, 0, 0.5], ["As", "6c", 0, 0, 0.2468]], "relaxed_in": "r²SCAN+rVV10", "starting_structure": "a calculated one from the Alexandria database"}, "values": {"magnetic_order": "antiferromagnetic", "kind_of_order_is_decided_in_this_method": false, "net_moment_μB_per_formula_unit": 0.0, "site_moments_μB": {"Eu": [6.71, -6.71], "As": [0.04, -0.04]}, "with_spin_orbit": {"sizes_of_spin_moments_μB": {"Eu": 6.67}}, "without_it_on_the_same_k_points": {"sizes_of_spin_moments_μB": {"Eu": 6.71}}, "list_of_orders": [{"order": "the ground state's order (spins opposed in none of the Eu–Eu pairs at 4.28 Å and half at 7.41 Å)", "energy_meV_per_magnetic_atom": -3.5}, {"order": "parallel spins", "energy_meV_per_magnetic_atom": 0}, {"order": "spins opposed in 2/3 of the Eu–Eu pairs at 4.28 Å and 2/3 at 7.41 Å", "energy_meV_per_magnetic_atom": 6.9}, {"order": "spins opposed in 2/3 of the Eu–Eu pairs at 4.28 Å and half at 7.41 Å", "energy_meV_per_magnetic_atom": 8.6}]}, "ground_state": {"method": "r²SCAN+rVV10", "program": "dft", "energy_above_hull_meV_per_atom": 0}, "notes_on_the_results": {"notes": ["By their coarse meshes of k-points, the list's energies can be several meV off.", "The magnetic order is undecided, since the lowest states are too close to rank with confidence. One of them has a net moment of 6.9 μB per formula unit, and the values are for another. Spins are parallel out to 4.28 Å, and opposed in half of the Eu–Eu pairs at 7.41 Å and in half at 8.56 Å. The spins form alternating (001) layers, 7.0 Å apart.", "This is the lowest state found from five collinear starts. The list's distances and energies, per Eu, are from rougher runs with fewer k-points, on the structure relaxed from parallel spins. With the full k-points, and relaxed only where that promised a gain, this state lies 3.3 meV per Eu below parallel spins. Relaxing this order promised next to no gain, so its structure is the one to which the parallel start relaxed.", "r²SCAN puts europium's filled 4f states too high, which often closes a gap. In that functional the crystal's electrons nearly fill whole bands, so the real one may well be a semiconductor.", "Spin–orbit coupling takes the ground state's density of states at the Fermi level from 0.66 to 1.19 per eV per atom. So large a change may come from a sharp peak, and is then unreliable.", "r²SCAN+rVV10 can choose the wrong magnetic order in a metal."]}}